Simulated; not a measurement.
{"formula": "TiV2Co", "space_group": "Immm", "property": "magnetic ground state among collinear orders", "method": {"name": "r²SCAN", "program": "dft", "known_error": "On metals of V to Ni other than oxides and halides in our tests, it told rightly whether a magnet has a net moment or is an antiferromagnet in 82 of 96, made strong magnets' net moments 14% too large on average, and gave moments to 13 of 22 that have no magnetic order. Its competing phases and elements may have used any of our builds. Put on one zero, their energies agreed within 0.13 meV per atom in nine of ten, but about one magnetic run in fifty ended in another state."}, "notes": ["The moments are spins alone, and a site's is that within a sphere whose radius is about 0.4 of its atom's shortest bond.", "The polarisation is averaged over about 0.1 eV.", "Moments that are too large can reverse the polarisation's sign, as they do in iron.", "r²SCAN puts the magnetic metals Cr, Fe and Co too low in energy beside many of their compounds, so one that has been made can seem unstable, most of all where that element is among its competing phases.", "In our tests r²SCAN made most magnetic metals' net moments too large, a few by over half. A weak moment can be several times too large, and even a large one may not be real."], "caution": "Some of these results are doubtful; see the notes after them.", "structure": {"cell": {"a": 2.979, "b": 4.051, "c": 8.792}, "sites": [["Ti", "2a", 0, 0, 0], ["V", "4j", 0.5, 0, 0.2593], ["Co", "2c", 0.5, 0.5, 0]], "relaxed_in": "r²SCAN", "starting_structure": "a calculated one from the Alexandria database"}, "values": {"magnetic_order": "ferromagnetic", "kind_of_order_is_decided_in_this_method": true, "net_moment_μB_per_formula_unit": 0.62, "magnetisation_T": 0.14, "site_moments_μB": {"Ti": -0.21, "V": -0.03, "Co": 1.17}, "spin_polarisation_at_fermi_level_percent": 41, "list_of_orders": [{"order": "parallel spins", "energy_meV_per_magnetic_atom": 0}, {"order": "spins opposed in none of the Co–Co pairs at 2.98 Å and all at 4.05 Å (0.1 μB on V)", "energy_meV_per_magnetic_atom": 8.7}, {"order": "spins opposed in all of the V–V pairs at 2.52 Å, none of the Co–Co pairs at 2.98 Å and none at 4.05 Å (0.4 μB on V)", "energy_meV_per_magnetic_atom": 29}]}, "ground_state": {"method": "r²SCAN", "program": "dft", "energy_above_hull_meV_per_atom": 71}, "notes_on_the_results": {"notes": ["By their coarse meshes of k-points, the list's energies can be several meV off.", "This is the lowest state found from 14 collinear starts. The list's distances and energies, per Co, are from rougher runs with fewer k-points, on the structure relaxed from parallel spins. With the two compared states relaxed and with the full k-points, the best other state lies 6.8 meV per Co higher. The list leaves out further states, from +31 up."]}}